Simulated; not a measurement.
{"what": "The least recoil energy that knocks F off a surface, as in sputtering and in the ion step of plasma atomic layer etching", "surface": "a rearranged form of amorphous HfO₂ with F", "kick": "It's given to the F atom, along the outward normal.", "series": "Other records change the material, its ending, the modifier, its coverage, the kicked atoms or the angle.", "method": "Born–Oppenheimer molecular dynamics in plane-wave PAW DFT, with r²SCAN in VASP, a cutoff of 400 eV and no dipole correction. It has Γ alone, Gaussian smearing of 0.08 eV, whose free energy it follows, and the PAW files F, H, Hf_pv and O.", "search": "The kicked atoms are given one common velocity, and the rest start still, at 0 K. Velocity Verlet moves them on VASP's forces, with no thermostat and a time step that keeps each move under about 0.1 Å. As bonds stretch, the electrons are solved again from spin-polarised starts, and a lower state is taken. A trial near the threshold then goes back to about where that state became the lower. The energy that it still gains is added to the outward motion of the kicked atoms and their ligands. A trial ends once the leading atom has turned back, or has come clear, with whatever it carries, by 2.5 Å more than the covalent radii's sum and at least 4 Å, or by 0.8 Å less once it's over the whole slab and pulled by under 0.2 eV/Å. One that does neither in 1.6 ps or 700 steps, or that nears the slab's next image, counts as not leaving. One that is clear counts as leaving if it has energy to spare. That is its kinetic energy along the normal, less the binding that remains and the numerical drift of the total energy, of which a hot molecule, or one with atoms that weren't kicked, is charged only its rise's share. The binding comes from the slab and the fragment calculated apart, each neutral and as it stands. Kicks are tried until one that takes it off and one that doesn't lie within 6%. That assumes that a stronger kick never does less, which can fail where the atom runs into others or can take them with it. Where that seemed likely, a weaker kick was tried too.", "limits": "This is one site and one direction, and counts only the first flight. What leaves is taken to be neutral, and the electrons stay in their lowest state that was found. Their total spin is free to change, which a real flight may be too quick for, and would then cost more. There are no vibrations, which would spread the threshold, and no spin–orbit coupling, which would lower it for a heavy open-shell atom. It isn't the ion energy at which sputtering begins, since an ion passes on only part of its energy, and that has to be turned outwards.", "check_against_measurements": "Three thresholds in r²SCAN were checked against electron-beam damage. A threshold's largest part is the energy to free an atom, which was checked by 24 elements' cohesive energies, without zero-point or spin–orbit terms. In r²SCAN those are a mean of 0.36 eV (6%) off, and the differences between elements 0.51 eV (25%), of which 94% have the right sign. The three thresholds meet the marks that were set beforehand, and those differences miss theirs, of 20%. Neither check has a surface of this sort, so it's unchecked.", "slab": "Hf₂₈F₈H₆O₅₅, over 119 Å². The slab was cut from a glass that the learned potential PET-MAD-S 1.6 quenched from the melt, and that r²SCAN+rVV10 relaxed to zero stress. Its lower part is held, and carries three split water molecules. That potential placed the water, and annealed the slab, and r²SCAN+rVV10 then chose among several forms. The top's F atoms took the places of the hydroxyls from four split water molecules. This is one patch of 1.2 nm² of one glass, whose sites differ from each other and from other patches'. All that, and any count in its name, describes the surface as it was first made. A further search with nothing added, on learned potentials and then in DFT, found a rearranged form, which is the start here. Its energy against the first, in eV a cell, is -0.29 in r²SCAN+rVV10, -0.28 in RPBE and -0.23 in rev-vdW-DF2. Back bonds broken: 5 Hf–F and 4 Hf–O. New ones: 3 Hf–O and 4 Hf–F. A real surface needn't have this form. Its lattice is r²SCAN+rVV10's, from our DFT code. Its free atoms were relaxed in r²SCAN in VASP, to a largest force of 0.04 eV/Å.", "threshold_in_r²SCAN": {"eV": 9.86, "between_eV": [9.498, 10.02], "found": "where the spare energy vanishes, by interpolation", "the_F_leaves_just_above_it_as": "F", "ratio_to_the_frozen_removal_energy": 1.31}, "doubts": ["Some of these results are doubtful; see the notes after them."], "the_kicked_atoms": {"about": "In r²SCAN, before the kick. Bonds are judged by distance, up to 1.25 times the covalent radii's sum, but none is counted between a compound's cations, and only one for an H on a non-metal. Bader's charges scatter by about 0.1 e between like atoms.", "kicked_mass_Da": 19.0, "depth_of_the_F_under_the_highest_atom_Å": 1.66, "bonds_to_the_rest_Å": {"F–Hf": [2.08, 2.11]}, "Bader_charges_e": {"the_kicked_F": -0.73, "mean_of_the_atoms_that_hold_it": {"Hf": 2.7}}, "the_slab's_gap_on_these_k_points_eV": 4.32}, "frozen_removal_energy": {"about": "The energy to take the kicked atoms far away with every atom frozen, theirs and the slab's, as single points on the r²SCAN structure. The slab and the free atoms are each neutral, and each the lowest that a few starting spins led to. The other methods start from r²SCAN's electronic states, and only rVV10 has long-range dispersion. Nothing relaxes, so it's more than a desorption energy.", "eV": {"r²SCAN": 7.53, "r²SCAN+rVV10": 7.6, "PBEsol": 7.79, "RPBE": 7.03, "HSE06": 7.31}, "the_methods": "agree that it costs energy", "spread_eV": 0.76, "spread_%_of_r²SCAN's": 10.1, "moments_in_r²SCAN_μB": {"free F": 1, "the slab that is left": 1.0}}, "trials_in_r²SCAN": [{"kick_eV": 9.498, "outcome": "F comes clear, but would fall back", "after_fs": 82, "steps_calculated": 48, "highest_rise_Å": 4.24, "kinetic_energy_along_the_normal_eV": 0.98, "binding_that_remains_eV": 1.43, "spare_eV": -0.58, "gained_by_changes_of_spin_state_eV": 0.01, "drift_of_the_total_energy_%_of_the_kick": 1.3}, {"kick_eV": 10.02, "outcome": "F leaves", "after_fs": 72, "steps_calculated": 48, "highest_rise_Å": 4.25, "kinetic_energy_along_the_normal_eV": 1.59, "binding_that_remains_eV": 1.24, "spare_eV": 0.26, "gained_by_changes_of_spin_state_eV": 0.01, "drift_of_the_total_energy_%_of_the_kick": 0.9}, {"kick_eV": 10.84, "outcome": "F leaves", "after_fs": 62, "steps_calculated": 47, "highest_rise_Å": 4.18, "kinetic_energy_along_the_normal_eV": 2.57, "binding_that_remains_eV": 1.05, "spare_eV": 1.42, "gained_by_changes_of_spin_state_eV": 0.02, "drift_of_the_total_energy_%_of_the_kick": 0.9}], "the_slowest_flight_that_left": {"about": "In r²SCAN, after the kick of 10.02 eV. The rise, the kinetic energy and the pull are along the normal, for the centre of mass of the kicked atoms with any ligands that hung on them, less any that have broken away. Their moment is that within the PAW spheres, which hold only part of it.", "columns": ["fs", "rise_Å", "kinetic_energy_eV", "the_cell's_potential_energy_eV", "pull_back_eV_per_Å", "moment_μB"], "rows": [[5.45, 0.54, 8.84, 1.2, 3.63, 0.0], [11.47, 1.07, 6.64, 3.32, 4.25, 0.0], [17.28, 1.51, 4.93, 4.76, 3.3, 0.0], [25.46, 2.04, 3.54, 5.71, 2.06, 0.0], [34.97, 2.57, 2.67, 6.39, 1.24, 0.28], [43.86, 3.02, 2.22, 6.8, 0.82, 0.36], [55.55, 3.55, 1.87, 7.2, 0.5, 0.41], [68.13, 4.08, 1.65, 7.46, 0.37, 0.42]], "hardest_pull_eV_per_Å": 4.32, "at_a_rise_of_Å": 0.98, "as_F_comes_clear": {"angle_from_the_normal_deg": 9, "kinetic_energy_of_its_sideways_motion_eV": 0.04, "kinetic_energy_of_the_slab_eV": 0.97, "largest_move_of_an_atom_of_the_slab_Å": 1.06}}, "least_energy_of_a_particle_that_could_give_the_kick": {"about": "By the kinematics of one elastic head-on collision, from the r²SCAN threshold. They hold only for one direct hit from behind the atom, as by an electron that has crossed a thin foil, and aren't thresholds for a plasma's ions.", "an_ion_eV": {"He": 17.1, "Ne": 9.87, "Ar": 11.3, "Kr": 16.4, "Xe": 22.3}, "an_electron_keV": 79.2}, "tests_of_the_method": {"The frozen removal energy in r²SCAN on a shifted 2×2 mesh": {"eV": 7.54, "difference_eV": 0.01, "difference_%": 0.1}}, "structure": {"about": "In Å, with atoms counted from 0.", "cell": [[11.045, 0.0, 0.0], [-0.301, 10.819, 0.0], [0.0, 0.0, 27.0]], "symbols": ["O", "O", "O", "Hf", "Hf", "O", "O", "O", "Hf", "O", "Hf", "Hf", "O", "O", "O", "O", "O", "Hf", "O", "Hf", "Hf", "O", "O", "O", "O", "O", "O", "Hf", "O", "O", "Hf", "O", "Hf", "Hf", "O", "Hf", "O", "O", "O", "Hf", "O", "H", "H", "O", "H", "H", "O", "H", "H", "O", "Hf", "O", "O", "O", "O", "O", "Hf", "Hf", "O", "O", "Hf", "O", "O", "Hf", "O", "O", "O", "O", "Hf", "O", "Hf", "O", "Hf", "O", "O", "O", "O", "Hf", "Hf", "Hf", "Hf", "O", "O", "O", "Hf", "O", "O", "Hf", "O", "F", "F", "F", "F", "F", "F", "F", "F"], "positions": [[4.261, 1.958, 4.916], [9.528, 8.735, 4.066], [10.165, 4.413, 4.75], [1.026, 4.792, 4.981], [-0.088, 9.996, 4.558], [4.146, 7.474, 2.655], [6.901, 8.256, 4.61], [1.971, 3.436, 3.627], [3.057, 7.979, 4.209], [5.046, 4.194, 6.951], [2.333, 1.742, 4.914], [5.618, 2.347, 6.356], [9.872, 0.572, 5.287], [7.57, 2.533, 5.751], [1.544, 9.102, 3.87], [0.983, 5.385, 6.872], [2.018, 6.307, 4.3], [8.725, 8.243, 5.782], [9.403, 6.454, 6.39], [8.717, 4.309, 6.109], [5.617, 9.168, 6.042], [10.53, 9.066, 6.431], [4.279, 2.08, 8.061], [5.564, 0.263, 6.567], [1.72, 0.124, 5.932], [3.958, 7.954, 6.117], [6.887, 7.56, 6.973], [8.797, 1.012, 6.78], [7.66, 9.826, 6.836], [9.74, 2.813, 7.216], [-0.152, 6.857, 7.828], [7.726, 4.499, 7.956], [0.732, 10.249, 7.7], [0.517, 3.438, 7.92], [1.548, 3.061, 6.13], [6.206, 5.764, 7.69], [1.466, 8.172, 7.661], [6.846, 1.814, 8.203], [5.192, 9.052, 8.168], [3.387, 7.977, 8.179], [6.962, 5.309, 5.578], [6.879, 6.044, 4.958], [6.892, 8.544, 3.691], [1.034, 0.885, 3.479], [0.503, 1.544, 3.021], [2.618, 3.776, 3.006], [4.565, 9.685, 4.312], [4.377, 10.627, 4.22], [3.936, 6.808, 2.0], [4.203, 6.122, 8.364], [4.117, 3.97, 8.887], [9.34, 8.107, 8.722], [10.046, 0.166, 8.223], [10.321, 5.041, 8.634], [5.953, 4.482, 9.737], [2.828, 10.212, 8.556], [5.167, 0.314, 8.62], [7.329, 8.74, 8.744], [1.03, 1.487, 8.36], [3.914, 2.91, 10.747], [7.561, 3.059, 9.532], [0.014, 3.142, 10.22], [0.304, 6.939, 9.972], [4.168, 5.135, 13.059], [6.681, 6.936, 9.401], [0.474, 9.853, 9.813], [4.488, 0.225, 10.586], [6.652, 10.527, 9.459], [10.85, 1.036, 10.013], [8.386, 4.327, 10.929], [10.236, 5.162, 10.618], [8.921, 1.67, 10.139], [2.337, 10.256, 10.636], [2.143, 4.015, 9.125], [6.62, 1.96, 10.96], [7.881, 8.942, 10.768], [2.853, 8.084, 10.148], [9.881, 8.529, 10.697], [7.097, 5.898, 11.015], [7.922, 0.174, 11.118], [4.931, 1.677, 11.947], [1.68, 1.256, 11.065], [9.631, 10.535, 11.385], [0.765, 5.079, 11.804], [1.922, 3.43, 11.099], [8.991, 6.693, 11.238], [3.169, 5.389, 11.235], [1.869, 6.945, 11.468], [5.827, 5.974, 12.466], [2.175, 9.085, 12.245], [5.255, 3.341, 13.138], [3.746, 0.671, 13.103], [6.595, 0.204, 12.667], [0.066, 7.921, 12.258], [2.703, 3.533, 13.038], [2.841, 6.756, 13.292], [4.176, 5.231, 14.954]], "held_atoms": [0, 1, 2, 3, 4, 5, 6, 7, 8, 9, 10, 11, 12, 13, 14, 15, 16, 17, 18, 19, 20, 21, 22, 23, 24, 25, 26, 27, 28, 29, 30, 31, 32, 33, 34, 35, 36, 37, 38, 39, 40, 41, 42, 43, 44, 45, 46, 47, 48], "kicked_atoms": [95], "direction_of_the_kick": [0, 0, 1], "moves_of_over_0.2_Å_by_the_end_of_the_trial_at_10.02_eV": {"Hf 63": [0.1, -0.03, 0.27], "O 86": [0.02, 0.43, 0.47], "F 90": [0.06, 0.01, -0.21], "F 95": [-0.38, 0.04, 4.25], "F 96": [0.76, -0.74, 0.06]}}, "notes_on_the_results": {"doubts": ["At 9.498 eV much binding remained where the trajectory stopped, 1.43 eV (15% of the kick). That usually means that the fragment still shares charge with the slab, which r²SCAN exaggerates. Any further loss to the slab is neglected."]}, "run_times": ["r²SCAN relaxation in VASP (97 atoms): 1,120 s on 16 vCPUs (Intel Xeon).", "single point in VASP (r²SCAN), 7 runs (96 to 97 atoms): 115 to 1,317 s each on 16 vCPUs (AMD EPYC, Intel Xeon).", "single points of a free atom or molecule in VASP, in several spin states (r²SCAN) (1 atoms): 45 s on 16 vCPUs (AMD EPYC).", "a leg of a r²SCAN trajectory in VASP, 9 runs (97 atoms): 3,140 to 4,892 s each on 16 vCPUs (AMD EPYC, Intel Xeon).", "single points in VASP (r²SCAN, r²SCAN+rVV10, PBEsol, RPBE), 2 runs (96 to 97 atoms): 378 to 529 s each on 16 vCPUs (Intel Xeon).", "single points of a free atom or molecule in VASP, in several spin states (r²SCAN, r²SCAN+rVV10, PBEsol, RPBE) (1 atoms): 59 s on 16 vCPUs (AMD EPYC).", "r²SCAN single point in VASP, with Bader's charges by critic2 (97 atoms): 179 s on 16 vCPUs (AMD EPYC).", "single points in VASP (r²SCAN, HSE06), 2 runs (96 to 97 atoms): 987 to 1,729 s each on 16 vCPUs (Intel Xeon).", "single points of a free atom or molecule in VASP, in several spin states (r²SCAN, HSE06) (1 atoms): 47 s on 16 vCPUs (AMD EPYC)."]}